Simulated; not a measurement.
{"material": "GaN with Gd on 16.7% of the cation sites, stress-free", "wanted": "its permittivity, stiffness and piezoelectric constants", "series": ["GaN with 8 X on cation sites, in a cell of 48 formula units, stress-free: the element X changes", "Wurtzites with 8 Gd on cation sites, in a cell of 48 formula units, stress-free: the host changes", "GaN with n Gd on cation sites, in a cell of 48 formula units, stress-free: the number n changes"], "method": "Plane-wave PAW DFT in our DFT code, at 0 K, in a neutral periodic cell of 48 formula units, Ga40Gd8N48, with a smooth cutoff centred at 570 eV (510 in HSE06). Structures were searched with the learned potential PET-MAD, and relaxed on the forces of r²SCAN+rVV10. The cations are in one fixed quasi-random arrangement. The cell's a and c are relaxed, and it keeps its hexagonal shape. The 4f shell of Gd is held in the core. Values in r²SCAN, PBEsol, LDA and HSE06 are each relaxed again in that functional, on its own lattice. Gaps are between the last filled and the first empty level on four k-points that include Γ, after a search for lower electronic states. Optical permittivities and Born charges are by perturbation theory, on k-points that our DFT code refines. The ions' harmonic response, the stiffness and the Berry phases are by finite differences on a shifted 2×2×2 k-mesh, and in HSE06 on those four points.", "definitions": "Permittivities are relative and at fixed strain, stiffnesses are at fixed field, and piezoelectric constants are the proper ones. All are those of one domain, with no part from moving walls, hopping defects or a change of phase. Axis 3 is c, from a cation to the anion that it bonds along c, and the tensors are averaged about it. d33f = e33/C33 and e31f = e31 − e33·C13/C33 are a clamped film's, kt² = e33²/(e33² + ε₀·ε33·C33), and the sound speed is the longitudinal one at open circuit. The effective polar frequency is that at which one vibration with all the Born charges' strength would give the ions' part of the permittivity. The shifts are means along axis 3, for a field or a strain along it, and linearity is tested only there. Coordinations are Hoppe's effective ones.", "known_errors": ["Mean errors of r²SCAN+rVV10 against measurements at room temperature, with marks that were set beforehand: undoped wurtzites' stiffness, 5% on 15 values (mark 10%); undoped wurtzites' piezoelectric constants, 17% on 6 values (mark 20%); undoped wurtzites' static permittivity, 8% on 5 values (mark 15%); d33 in wurtzite alloys other than AlScN, 57% on 4 values (mark 30%), which misses; their gain in d33, 37% on 6 changes with doping (mark 50%); wurtzites' optical permittivity, 12% on 11 values (mark 10%) and 37% on 5 changes with doping (mark 50%), which misses.", "For GaN alone, the sizes were off by these amounts: static permittivity +0 to +1% (2 values); stiffness −2 to +5% (5 values); optical permittivity +1% (1 value).", "Most alloys' measured values are films' or resonators', and laboratories differ by up to about half, so that error may not all be the method's. Strained films, GaN's piezoelectric constants and hosts other than AlN, GaN and ZnO weren't checked against measurements.", "Against denser k-meshes, in three alloys, the semilocal permittivities, stiffnesses and e33 moved by 0.2% at most, and the shears' e by under 2%.", "In 8 polar cells VASP, along our DFT code's patterns of shifts, differed on average by 12.6% in the ions' part of ε33, 1.2% in e33 and 0.3% in C33.", "In 12 nitride alloys, the standard deviation between two or three quasi-random arrangements was 0 to 8% in e33, 1 to 12% in d33f and 0 to 5% in ε33."], "phases": {"wurtzite": {"static_permittivity_33": {"r²SCAN+rVV10": 12.64, "r²SCAN": 12.75, "PBEsol": 13.36, "LDA": 12.9, "HSE06": 12.34}, "static_permittivity_11": {"r²SCAN+rVV10": 10.85, "r²SCAN": 10.92, "PBEsol": 11.42, "LDA": 11.06, "HSE06": 10.46}, "optical_permittivity_33": {"r²SCAN+rVV10": 5.98, "r²SCAN": 5.97, "PBEsol": 6.54, "LDA": 6.36, "HSE06": 5.58}, "optical_permittivity_11": {"r²SCAN+rVV10": 5.89, "r²SCAN": 5.87, "PBEsol": 6.41, "LDA": 6.26, "HSE06": 5.49}, "e33_C_per_m2": {"r²SCAN+rVV10": 1.2, "r²SCAN": 1.14, "PBEsol": 1.2, "LDA": 1.27, "HSE06": 1.19}, "e31_C_per_m2": {"r²SCAN+rVV10": -0.56, "r²SCAN": -0.52, "PBEsol": -0.54, "LDA": -0.59, "HSE06": -0.53}, "e15_C_per_m2": {"r²SCAN+rVV10": -0.36, "r²SCAN": -0.32, "PBEsol": -0.33, "LDA": -0.36, "HSE06": -0.32}, "d33_pm_per_V": {"r²SCAN+rVV10": 6.6, "r²SCAN": 6.2, "PBEsol": 7.1, "LDA": 7.1, "HSE06": 6.4}, "d31_pm_per_V": {"r²SCAN+rVV10": -3.2, "r²SCAN": -2.9, "PBEsol": -3.3, "LDA": -3.4, "HSE06": -3.0}, "d15_pm_per_V": {"r²SCAN+rVV10": -4.9, "r²SCAN": -4.4, "PBEsol": -4.7, "LDA": -5.0, "HSE06": -4.2}, "d33f_pm_per_V": {"r²SCAN+rVV10": 4.17, "r²SCAN": 3.97, "PBEsol": 4.43, "LDA": 4.4, "HSE06": 4.12}, "e31f_C_per_m2": {"r²SCAN+rVV10": -1.03, "r²SCAN": -0.96, "PBEsol": -1.02, "LDA": -1.1, "HSE06": -0.98}, "thickness_coupling_kt2_percent": {"r²SCAN+rVV10": 4.3, "r²SCAN": 3.8, "PBEsol": 4.3, "LDA": 4.7, "HSE06": 4.3}, "C33_GPa": {"r²SCAN+rVV10": 289, "r²SCAN": 286, "PBEsol": 271, "LDA": 289, "HSE06": 288}, "C11_GPa": {"r²SCAN+rVV10": 283, "r²SCAN": 281, "PBEsol": 269, "LDA": 286, "HSE06": 287}, "C12_GPa": {"r²SCAN+rVV10": 132, "r²SCAN": 127, "PBEsol": 125, "LDA": 134, "HSE06": 128}, "C13_GPa": {"r²SCAN+rVV10": 113, "r²SCAN": 109, "PBEsol": 108, "LDA": 117, "HSE06": 110}, "C44_GPa": {"r²SCAN+rVV10": 74, "r²SCAN": 74, "PBEsol": 70, "LDA": 73, "HSE06": 78}, "sound_speed_along_c_km_per_s": {"r²SCAN+rVV10": 6.75, "r²SCAN": 6.73, "PBEsol": 6.55, "LDA": 6.68, "HSE06": 6.76}, "gap_eV": {"r²SCAN+rVV10": 2.22, "r²SCAN": 2.22, "PBEsol": 1.76, "LDA": 1.95, "HSE06": 3.06}, "lattice_constants_A": {"r²SCAN+rVV10": [3.29, 5.267], "r²SCAN": [3.298, 5.28], "PBEsol": [3.293, 5.27], "LDA": [3.262, 5.223], "HSE06": [3.3, 5.272]}, "what_explains_them_in_r²SCAN+rVV10": {"c_over_a": 1.601, "mean_u": 0.3814, "least_and_most_buckling_of_a_column_A": [0.28, 0.73], "volume_per_cation_site_A3": 24.69, "density_g_per_cm3": 6.613, "by_element": {"Ga": {"coordination": 4.0, "bond_A": 1.96, "bader_charge_e": 1.64, "born_charge_11_33_e": [2.68, 2.78], "shift_against_N_pm_per_MV_per_cm": 0.27, "shift_against_N_pm_per_percent_of_strain": 0.75}, "Gd": {"coordination": 4.0, "bond_A": 2.244, "bader_charge_e": 1.9, "born_charge_11_33_e": [3.21, 3.5], "shift_against_N_pm_per_MV_per_cm": 0.49, "shift_against_N_pm_per_percent_of_strain": 2.67}, "N": {"coordination": 3.7, "bond_A": 1.978, "bader_charge_e": -1.68, "born_charge_11_33_e": [-2.77, -2.9]}}, "largest_shear_stress_that_the_held_shape_leaves_GPa": 0.4, "effective_polar_frequency_11_33_per_cm": [510, 461], "ions'_part_of_the_permittivity_33": {"linear": 6.66, "between fields of ±1 MV/cm": 6.66}, "with_the_ions_clamped": {"e33_C_per_m2": -0.89, "C33_GPa": 388}, "ions'_part_of_e33_C_per_m2": {"linear": 2.1, "between strains of ±0.5%": 2.1}}}}, "changes": {"from": "GaN, stress-free", "the wurtzite phase's static permittivity along c": {"r²SCAN+rVV10": 2.1, "r²SCAN": 2.12, "PBEsol": 2.17, "LDA": 2.2, "HSE06": 2.06, "methods_agree_on_the_sign": "yes"}, "the wurtzite phase's e33, in C/m²": {"r²SCAN+rVV10": 0.41, "r²SCAN": 0.41, "PBEsol": 0.45, "LDA": 0.46, "HSE06": 0.42, "methods_agree_on_the_sign": "yes"}, "the wurtzite phase's d33 with its plane clamped, in pm/V": {"r²SCAN+rVV10": 2.21, "r²SCAN": 2.15, "PBEsol": 2.47, "LDA": 2.42, "HSE06": 2.2, "methods_agree_on_the_sign": "yes"}, "the wurtzite phase's thickness coupling kt², in %": {"r²SCAN+rVV10": 2.7, "r²SCAN": 2.4, "PBEsol": 2.8, "LDA": 3.0, "HSE06": 2.7, "methods_agree_on_the_sign": "yes"}, "the wurtzite phase's C33, in GPa": {"r²SCAN+rVV10": -115, "r²SCAN": -113, "PBEsol": -111, "LDA": -120, "HSE06": -113, "methods_agree_on_the_sign": "yes"}}, "r²SCAN+rVV10_structure_of_the_wurtzite_phase": {"cell_A": [[9.87, 0.0, 0.0], [0.0, 11.397, 0.0], [0.0, 0.0, 10.533]], "fractional_positions": {"Ga": "0.0020 0.0008 0.9995; 0.1620 0.2469 0.9975; 0.9971 0.1621 0.2480; 0.1614 0.4078 0.2461; 0.9927 0.9999 0.5000; 0.1544 0.2504 0.4983; 0.9967 0.1665 0.7490; 0.1625 0.4092 0.7531; 0.0088 0.5045 0.9959; 0.1571 0.7559 0.0025; 0.0034 0.6753 0.2499; 0.1568 0.9255 0.2473; 0.9939 0.5000 0.5074; 0.1542 0.7571 0.5011; 0.9961 0.6680 0.7492; 0.1561 0.9214 0.7540; 0.3274 0.9994 0.0018; 0.4982 0.2518 0.0057; 0.3283 0.1746 0.2446; 0.5086 0.4007 0.2504; 0.5066 0.2437 0.4936; 0.3281 0.1583 0.7527; 0.3292 0.4898 0.0152; 0.4975 0.7523 0.9983; 0.5036 0.9271 0.2531; 0.5094 0.7539 0.5096; 0.4993 0.9196 0.7500; 0.8335 0.2523 0.9935; 0.6708 0.1601 0.2549; 0.6756 0.9966 0.5020; 0.8335 0.2496 0.5058; 0.6688 0.1631 0.7427; 0.8412 0.4195 0.7541; 0.6647 0.5000 0.9998; 0.8442 0.7502 0.9966; 0.8403 0.9199 0.2541; 0.6768 0.5003 0.5120; 0.8353 0.7491 0.5069; 0.6767 0.6730 0.7537; 0.8415 0.9146 0.7471", "Gd": "0.3318 0.0057 0.4915; 0.5082 0.3995 0.7509; 0.3258 0.6724 0.2360; 0.3287 0.4898 0.4800; 0.3269 0.6713 0.7536; 0.6683 0.0031 0.9931; 0.8462 0.4124 0.2483; 0.6696 0.6747 0.2498", "N": "0.9972 0.0047 0.1858; 0.1575 0.2461 0.1833; 0.9939 0.1631 0.4376; 0.1301 0.4048 0.4282; 0.9973 0.0054 0.6867; 0.1629 0.2449 0.6885; 0.9975 0.1654 0.9354; 0.1667 0.4116 0.9409; 0.0280 0.5182 0.1781; 0.1457 0.7710 0.1831; 0.9965 0.6634 0.4391; 0.1425 0.9136 0.4305; 0.0045 0.5008 0.6946; 0.1410 0.7646 0.6849; 0.0039 0.6656 0.9341; 0.1643 0.9193 0.9413; 0.3302 0.0064 0.1966; 0.5047 0.2379 0.1903; 0.3284 0.1970 0.4272; 0.5313 0.4049 0.4400; 0.3257 0.9942 0.7039; 0.4957 0.2145 0.6743; 0.3322 0.1671 0.9419; 0.4946 0.4175 0.9608; 0.3361 0.4717 0.2062; 0.5000 0.7776 0.1767; 0.3322 0.6885 0.4597; 0.5222 0.9106 0.4375; 0.3199 0.4861 0.6905; 0.5205 0.7599 0.6929; 0.3268 0.6603 0.9764; 0.4783 0.9095 0.9326; 0.6724 0.9989 0.2055; 0.8316 0.2283 0.1779; 0.6735 0.1615 0.4419; 0.8337 0.4151 0.4612; 0.6730 0.9972 0.6955; 0.8329 0.2522 0.6922; 0.6628 0.1926 0.9251; 0.8388 0.4208 0.9453; 0.6543 0.4911 0.1812; 0.8535 0.7632 0.1805; 0.6700 0.6639 0.4619; 0.8351 0.9122 0.4424; 0.6868 0.5109 0.6974; 0.8376 0.7521 0.6917; 0.6691 0.6694 0.9450; 0.8549 0.9081 0.9303"}}, "run_times": ["one phase's search with PET-MAD, and its r²SCAN+rVV10 relaxations in our DFT code (96 atoms): 172 s on 4 vCPUs (AMD EPYC).", "one phase's search with PET-MAD, and its r²SCAN+rVV10 relaxations in our DFT code (96 atoms): 136 s on 8 vCPUs (AMD EPYC).", "r²SCAN+rVV10 relaxations and responses to fields and strains, for 1 phase, in our DFT code (96 atoms): 129 s on one H200.", "the phases relaxed again in r²SCAN, in our DFT code, with steps from PET-MAD (96 atoms): 76 s on 4 vCPUs (AMD EPYC).", "r²SCAN relaxations and responses to fields and strains, for 1 phase, in our DFT code (96 atoms): 75 s on one H200.", "the phases relaxed again in PBEsol, in our DFT code, with steps from PET-MAD (96 atoms): 39 s on 4 vCPUs (AMD EPYC).", "PBEsol relaxations and responses to fields and strains, for 1 phase, in our DFT code (96 atoms): 70 s on one H200.", "the phases relaxed again in LDA, in our DFT code, with steps from PET-MAD (96 atoms): 77 s on 4 vCPUs (AMD EPYC).", "LDA relaxations and responses to fields and strains, for 1 phase, in our DFT code (96 atoms): 64 s on one H200.", "HSE06 relaxations and responses to fields and strains, for 1 phase, in our DFT code (96 atoms): 245 s on one H200."]}